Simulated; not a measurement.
{"film": "amorphous InGaZnO₄ (cooled at 270 K/ps)", "defect": "an oxygen vacancy", "method": "Plane-wave PAW DFT in VASP 6.6.1, with the potentials In_d, Ga_d_GW, Zn, O and H, at 450 eV, in a periodic amorphous cell of about 72 metal atoms, made self-consistent at the one k-point (¼, ¼, ¼). Each run begins with a rough one in PBEsol, which in a charged cell gives a BRMIX warning, as it starts from neutral atoms. Every run is a single point at a structure that r²SCAN relaxed in our DFT code, in a cell that a learned potential had quenched. A defect's structure is a minimum from a search about one site. It needn't be the lowest there, nor its charge the stable one. The cell has one defect for about 100 O, and a uniform background cancels any charge. Its O are matched to the perfect film's by the least movement, which also names any vacant site, and a distance from the defect is from the nearest of that site and its H. r²SCAN and LAK are meta-GGAs, and HSE06 is a screened hybrid. A quadrupole coupling, as NMR sees it, is C_Q = eQV_zz/h, where V_zz is the largest principal value in size of the electric field gradient at the nucleus, with the atoms at rest and no spin. η is that tensor's asymmetry, from 0 to 1, and near 1 the sign of C_Q means little. Q is 2.85783 for ²H, −25.58 for ¹⁷O, 772 for ¹¹⁵In, 107 for ⁷¹Ga and 122 for ⁶⁷Zn, in mb (Pyykkö, Mol. Phys. 116, 1328, 2018), the last good to 8%. The cores are frozen, so their polarisation is left out. The atoms described are any H, any hydroxyl's O, the nearest metal to any H on metal and, where electrons are trapped, the nearby metal or pair of metals whose spheres gain most s electrons in r²SCAN. Beside an H, those must also match the metals that hold the electrons in our DFT code. If that leaves no O or no metal, the most changed one is added, which is that within 4 Å whose 1s level the defect moves most, up or down. In, Ga and Zn count as bonded to O within 2.65, 2.35 and 2.5 Å, and to H within 2.45, 2.2 and 2.25, and H to O within 1.3.", "film's_making": "The film is modelled by 8 cubic, periodic and stoichiometric cells of 168 atoms, with no surface and no hydrogen of their own. A learned potential cooled each from a melt, at 270 K/ps from 1,900 to 700 K, at no pressure. r²SCAN relaxed the cells to zero pressure, though a cube keeps a shear stress of about 1 GPa, and aged them: it put a vacancy (neutral, and +2) or a proton at each O, or a hydride beside each metal atom, relaxed, undid that and relaxed again, and kept any form that was over 0.04 eV lower with no O–O or metal–metal bond. A wider search can still find lower ones. A sputtered or ALD film isn't made so, and its structure may differ.", "known_errors": "Against PySCF's r²SCAN with all electrons in 11 small molecules, the gradients at In, Ga and Zn were on average 10 to 12% too small with the usual potentials, and 2 to 4% with semicore ones, which free the next s and p shells. With either they were about 4% too small at O, and 3% too large at H. In four cells of amorphous InGaZnO₄, semicore potentials raised In's by 10%, Ga's by 9% and Zn's by 4%. No value here is corrected for that. In five defects' cells with the usual potentials, a cutoff of 600 eV or four k-points moved an element's in r²SCAN by under 1% on average. No larger cell was tried, and no second code has repeated a film.", "lab_check": "Against seven measured couplings of Zn, Ga and O in crystalline oxides and hydroxides, r²SCAN's median miss was 20%, which misses our bar of 15%, LAK's 20% and HSE06's 18%. r²SCAN's were 20 to 26% too small at three Ga, 43% at the one Zn, and up to 17% too large at three O. With semicore potentials, which we tried afterwards, its median miss was 18%. We found none at In or H, or in a film.", "series": "Quadrupole couplings: oxygen vacancies in amorphous InGaZnO₄ (cooled at 270 K/ps)", "cell": {"name": "cell 3, site 121", "atoms_with_no_defect": "In24 Ga24 Zn24 O96", "side_Å": 13.01, "film's_density_g/cm³": 5.75}, "charge": "+2", "metals_about_the_vacant_site_in_the_perfect_film": "In2Zn2", "atoms_within_4_Å_of_the_defect_or_described_below,_by_their_numbers_in_this_cell,_xyz_in_Å": "the vacant site: 0.00 0.00 0.00; In 2: -0.14 -1.47 -1.60; In 14: 2.39 0.25 -0.03; O 125: 0.30 0.59 -2.40; Zn 60: -2.51 0.78 -0.47; O 129: -2.07 -0.76 -1.50; O 142: 1.68 2.05 0.59; O 86: 2.07 -1.25 -1.62; Zn 55: -1.21 0.24 2.67; O 163: 2.32 -1.28 1.34; Zn 52: 0.15 3.05 -0.22; O 137: -0.13 -3.07 -0.29; O 109: -2.52 1.10 1.50; O 136: -1.58 2.44 -1.16; O 79: 0.70 0.83 3.04; Ga 28: -0.55 2.21 -2.66; O 82: -1.23 -1.70 2.85; Ga 40: 1.22 2.59 2.57; Zn 49: 2.21 -0.57 3.18; In 1: -0.60 -3.49 1.69; O 97: -0.02 3.61 1.58; In 4: 2.13 0.31 -3.34; O 158: 3.24 1.43 -1.81", "about_this_form": ["The perfect film here is a lower form of the cell, to which the search for this defect led."], "nuclei": [{"nucleus": "¹⁷O of atom 109", "is": "the most changed O within 4 Å", "neighbours_(and_how_many_O_each_metal_has)": "Zn at 1.92 Å (4 O), Zn at 1.95 Å (4 O), Zn at 1.99 Å (4 O), Zn at 2.03 Å (4 O)", "from_the_defect_Å": 3.13, "in_the_perfect_film": "Zn at 1.93 Å (4 O), Zn at 1.97 Å (5 O), Zn at 2.03 Å (4 O), Zn at 2.03 Å (5 O)", "moved_from_there_Å": 0.2, "in_the_perfect_film_in_r²SCAN": {"C_Q_MHz": 2.81, "η": 0.32}, "C_Q_MHz": {"r²SCAN": 1.02, "LAK": 1.0, "HSE06": 1.08}, "η": {"r²SCAN": 0.56, "LAK": 0.67, "HSE06": 0.5}}, {"nucleus": "¹¹⁵In of atom 14", "is": "the most changed metal within 4 Å", "neighbours": "O at 2.03, 2.05, 2.21, 2.25 and 2.31 Å; nearest metal Ga at 2.88 Å", "from_the_defect_Å": 2.4, "in_the_perfect_film": "O at 2.06, 2.06, 2.13, 2.29, 2.38 and 2.39 Å; nearest metal Ga at 2.98 Å", "moved_from_there_Å": 0.32, "in_the_perfect_film_in_r²SCAN": {"C_Q_MHz": -230, "η": 0.69}, "C_Q_MHz": {"r²SCAN": -300, "LAK": -296, "HSE06": -319}, "η": {"r²SCAN": 0.91, "LAK": 0.91, "HSE06": 0.91}}], "other_atoms_within_4_Å": {"columns": "the atom (and its neighbours), its distance from the defect in Å, C_Q in MHz in the perfect film in r²SCAN, the same here in r²SCAN, LAK and HSE06, and η here in r²SCAN", "rows": ["In 2 (5 O) 2.18 243 162 159 170 0.78", "O 125 (In2Ga) 2.49 5.26 4.43 4.07 4.71 0.66", "Zn 60 (4 O, was 5 O) 2.67 -14.3 -14.0 -14.2 -14.7 0.65", "O 129 (InGaZn) 2.67 5.13 5.97 5.56 6.18 0.46", "O 142 (In2GaZn) 2.72 -2.03 -2.81 -2.65 -2.99 0.87", "O 86 (In3Ga) 2.91 -3.04 -2.95 -2.80 -3.07 0.66", "Zn 55 (4 O) 2.95 16.6 24.1 24.6 24.5 0.42", "O 163 (In2Zn) 2.97 4.47 4.19 3.93 4.39 0.53", "Zn 52 (4 O) 3.07 33.9 28.1 28.6 28.6 0.80", "O 137 (In2Ga) 3.09 5.07 5.56 5.11 5.83 0.27", "O 136 (GaZn3) 3.13 2.45 1.75 1.67 1.87 0.41", "O 79 (GaZn3) 3.23 -1.72 2.68 2.52 2.79 0.68", "Ga 28 (4 O) 3.51 12.2 12.5 12.4 13.0 0.92", "O 82 (In2GaZn, was InGaZn2) 3.54 3.28 -2.17 -1.95 -2.28 0.31", "Ga 40 (5 O) 3.85 -8.8 14.6 15.0 15.2 0.65", "Zn 49 (4 O) 3.92 29.9 30.2 30.8 30.5 0.48", "In 1 (5 O) 3.92 -268 224 219 235 0.87", "O 97 (InGaZn) 3.95 4.90 4.47 4.07 4.72 0.26", "In 4 (6 O) 3.98 -168 -262 -260 -277 1.00", "O 158 (In3Ga) 3.98 3.05 2.50 2.39 2.58 0.67"]}, "run_times": ["r²SCAN ground state, with core levels and field gradients, in VASP, 2 runs (167 to 168 atoms): 499 to 561 s each on 16 vCPUs (AMD EPYC, Intel Xeon).", "LAK ground state, with core levels and field gradients, in VASP (167 atoms): 1,584 s on 16 vCPUs (Intel Xeon).", "HSE06 ground state, with core levels and field gradients, in VASP (167 atoms): 3,688 s on 16 vCPUs (AMD EPYC)."]}